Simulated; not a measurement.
{"formula": "La5CoAg", "space_group": "C2/c", "property": "Bader charges", "method": {"name": "r²SCAN, with Bader's analysis of the density", "program": "our DFT code", "known_error": "In our tests on over 100 crystals, our DFT code's and VASP's mean charges of an element differed by 0.01 e in the median, and by about 0.3 e at most, in perchlorates, where our DFT code's match a calculation with all the electrons."}, "notes": ["Sites are numbered by element in the order of the structure's list, and are given only where an element's atoms differ by 0.05 e or more.", "A Bader charge is not an oxidation state: in a salt it's usually smaller, and in an alloy it also counts how the atoms share the space.", "Our own script averages the atoms' charges, and gives any maximum of the density on a bond between two like atoms of a non-metal or metalloid to those atoms.", "Electrons between the atoms, as in an electride, count as an atom's unless the density has a maximum there.", "The remaining notes are on the crystal's structure and ground state.", "r²SCAN puts the magnetic metals Cr, Fe and Co too low in energy beside many of their compounds, so one that has been made can seem unstable, most of all where that element is among its competing phases."], "values": {"mean_charges_e": {"La": 0.66, "Co": -1.67, "Ag": -1.62}, "charges_of_unlike_sites_e": {"La1": 0.61, "La2": 0.65, "La3": 0.69}, "mean_basin_volumes_Å3": {"La": 30.4, "Co": 25.6, "Ag": 35.7}}, "structure": {"cell": {"a": 10.264, "b": 7.221, "c": 12.026, "beta": 106.98}, "sites": [["La", "4e", 0, 0.0386, 0.25], ["La", "8f", 0.1101, 0.3008, 0.5489], ["La", "8f", 0.2405, 0.2046, 0.1377], ["Co", "4a", 0, 0, 0], ["Ag", "4e", 0, 0.4641, 0.25]], "relaxed_in": "r²SCAN", "starting_structure": "a calculated one from the Alexandria database"}, "ground_state": {"method": "r²SCAN", "program": "our DFT code", "energy_above_hull_meV_per_atom": 82, "magnetic_order": "none"}, "run_times": {"this_property": ["Our DFT code, r²SCAN single point with Bader charges (14 atoms, 240 k-points): 46 s on 16 vCPUs (Intel Xeon)."]}}